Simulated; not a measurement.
{"formula": "C10H12Br4Cl2CuN2O", "space_group": "P-1", "property": "orbital make-up of the electronic states", "method": {"name": "r²SCAN+rVV10, with Löwdin's projections of the states", "program": "our DFT code", "known_error": "In our tests on 61 crystals, our DFT code and VASP agreed within 0.05 eV on a centre and 1 point on a share nine times in ten, but another choice of orbitals often changes a share by 10 to 60% of itself, and typically moves a centre by 0.1 eV, or by 0.3 for an early metal's d and 0.7 for a metal's p."}, "notes": ["Our DFT code projects the states on free atoms' orbitals, made orthogonal by Löwdin's method, and our own script averages over energy, so counts and shares are approximate.", "A shell's centre is the mean energy of the middle 80% of its filled states, over all its element's atoms, and its marks are the means around their 10% and 90% points. Its count includes its share of the bonds, so a formally empty shell has one too.", "Energies are from the valence-band top, and states are counted down to −12 eV. A shell may have gaps between its marks, so its centre is a mean and needn't be a level. Weight in a distant band can pull a mark far out, and the centre too.", "The shares of the highest filled and the lowest empty state are means over any states that are degenerate with them. Those within 0.3 eV can differ, since a flatter band nearby can outweigh that state.", "The rest of the states lies in shells that aren't named, such as most elements' outer s, or in no orbital, as between the atoms. Most metals' empty p shells aren't projected on, so their neighbours' counts and shares take in part of that weight.", "These states are calculated without spin–orbit coupling, which would split Br 4p.", "The remaining notes are on the crystal's structure and ground state.", "r²SCAN binds monovalent Cu in halides too weakly against divalent Cu and the metal, by 0.3 to 0.5 eV for each Cu atom in our tests against measurement. So it makes the real CuCl, CuBr and CuI unstable, and halides with less Cu too stable.", "Without a U, the gap in r²SCAN+rVV10 of a compound with moments on an open d shell can be several times too narrow.", "r²SCAN+rVV10 can choose the wrong magnetic order, or give one to a crystal that really has none."], "caution": "Some of these results are doubtful; see the notes after them.", "values": {"filled_shells": {"N 2p": {"electrons_per_atom": 3.2, "centre_eV": -7.23, "lower_mark_eV": -11.2, "upper_mark_eV": -3.4}, "H 1s": {"electrons_per_atom": 0.6, "centre_eV": -6.77, "lower_mark_eV": -9.9, "upper_mark_eV": -4.5}, "Cu 3d": {"electrons_per_atom": 9.4, "centre_eV": -1.88, "lower_mark_eV": -3.2, "upper_mark_eV": -0.3}, "C 2p": {"electrons_per_atom": 2.6, "centre_eV": -5.69, "lower_mark_eV": -9.5, "upper_mark_eV": -2.1}, "O 2p": {"electrons_per_atom": 5.0, "centre_eV": -4.55, "lower_mark_eV": -7.9, "upper_mark_eV": -2.1}, "Br 4p": {"electrons_per_atom": 5.6, "centre_eV": -1.39, "lower_mark_eV": -3.1, "upper_mark_eV": -0.3}, "Cl 3p": {"electrons_per_atom": 5.0, "centre_eV": -3.73, "lower_mark_eV": -7.1, "upper_mark_eV": -1.7}}, "shares_within_0.3_eV_of_the_valence_band_top_percent": {"Br 4p": 70, "Cu 3d": 27, "C 2p": 1, "the rest": 2}, "shares_within_0.3_eV_of_the_conduction_band_bottom_percent": {"Br 4p": 50, "Cu 3d": 46, "C 2p": 1, "the rest": 3}, "shares_of_the_highest_filled_state_percent": {"Br 4p": 68, "Cu 3d": 29, "C 2p": 1, "the rest": 1}, "shares_of_the_lowest_empty_state_percent": {"Br 4p": 50, "Cu 3d": 46, "C 2p": 1, "the rest": 3}, "other_spins_edge_below_the_valence_band_top_eV": 0.04, "other_spins_edge_above_the_conduction_band_bottom_eV": 1.37, "top_and_bottom_have_opposite_spins": false}, "structure": {"cell": {"a": 6.705, "b": 9.431, "c": 13.861, "alpha": 100.55, "beta": 89.81, "gamma": 93.37}, "sites": [["N", "2i", 0.0476, 0.112, 0.3806], ["N", "2i", 0.1922, 0.7326, 0.0564], ["H", "2i", 0.0341, 0.9846, 0.6414], ["H", "2i", 0.0088, 0.462, 0.3813], ["H", "2i", 0.1781, 0.7793, 0.6686], ["H", "2i", 0.1433, 0.5654, 0.2252], ["H", "2i", 0.1783, 0.6398, 0.0887], ["H", "2i", 0.2057, 0.8575, 0.1956], ["H", "2i", 0.1831, 0.6106, 0.9167], ["H", "2i", 0.2419, 0.8316, 0.8392], ["H", "2i", 0.2775, 0.074, 0.9477], ["H", "2i", 0.2772, 0.0059, 0.4305], ["H", "2i", 0.316, 0.49, 0.168], ["H", "2i", 0.3434, 0.4699, 0.4614], ["Cu", "2i", 0.2751, 0.2987, 0.7495], ["C", "2i", 0.0319, 0.7668, 0.6346], ["C", "2i", 0.0731, 0.3641, 0.3937], ["C", "2i", 0.2123, 0.8598, 0.1179], ["C", "2i", 0.1998, 0.7192, 0.9588], ["C", "2i", 0.2269, 0.1099, 0.4223], ["C", "2i", 0.2415, 0.9846, 0.0795], ["C", "2i", 0.2314, 0.8415, 0.918], ["C", "2i", 0.2526, 0.9762, 0.9783], ["C", "2i", 0.2593, 0.3681, 0.4378], ["C", "2i", 0.3358, 0.2394, 0.452], ["O", "2i", 0.1791, 0.515, 0.1603], ["Br", "2i", 0.0254, 0.7466, 0.3543], ["Br", "2i", 0.3202, 0.3472, 0.9212], ["Br", "2i", 0.3742, 0.0562, 0.7197], ["Br", "2i", 0.3831, 0.5311, 0.7175], ["Cl", "2i", 0.2663, 0.1494, 0.157], ["Cl", "2i", 0.4378, 0.7603, 0.4911]], "relaxed_in": "r²SCAN+rVV10", "starting_structure": "a measured one from the Crystallography Open Database"}, "ground_state": {"method": "r²SCAN+rVV10", "program": "our DFT code", "energy_above_hull_meV_per_atom": 200, "magnetic_order": "ferromagnetic", "kind_of_order_is_decided_in_this_method": false}, "notes_on_the_results": {"notes": ["What a shell has below the lowest energy that is counted, as in the 2s bands of N, O and F, is left out, so its count can be short. That limit may run through a band here, so the marks and centres of N 2p may depend on it.", "The remaining notes are on the crystal's structure and ground state.", "Its volume ends 6% smaller than in the measured structure from which it began. The calculation leaves out thermal and zero-point expansion.", "The magnetic order is undecided, since the lowest states are too close to rank with confidence."]}, "run_times": {"this_property": ["Our DFT code, r²SCAN+rVV10 single point with density of states (64 atoms, 60 k-points, 216-point k-mesh for the density of states, spin-polarised): 10 min on 16 vCPUs (Intel Xeon)."]}}